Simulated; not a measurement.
{"formula": "Na3Y3PdO8", "space_group": "R-3m", "property": "orbital make-up of the electronic states", "method": {"name": "r²SCAN, with Löwdin's projections of the states", "program": "our DFT code", "known_error": "In our tests on 61 crystals, our DFT code and VASP agreed within 0.05 eV on a centre and 1 point on a share nine times in ten, but another choice of orbitals often changes a share by 10 to 60% of itself, and typically moves a centre by 0.1 eV, or by 0.3 for an early metal's d and 0.7 for a metal's p."}, "notes": ["Our DFT code projects the states on free atoms' orbitals, made orthogonal by Löwdin's method, and our own script averages over energy, so counts and shares are approximate.", "A shell's centre is the mean energy of the middle 80% of its filled states, over all its element's atoms, and its marks are the means around their 10% and 90% points. Its count includes its share of the bonds, so a formally empty shell has one too.", "What a shell has below the lowest energy that is counted, as in the 2s bands of N, O and F, is left out, so its count can be short.", "Energies are from the valence-band top, and states are counted down to −12 eV. A shell may have gaps between its marks, so its centre is a mean and needn't be a level. Weight in a distant band can pull a mark far out, and the centre too.", "The shares of the highest filled and the lowest empty state are means over any states that are degenerate with them. Those within 0.3 eV can differ, since a flatter band nearby can outweigh that state.", "The rest of the states lies in shells that aren't named, such as most elements' outer s, or in no orbital, as between the atoms. Most metals' empty p shells aren't projected on, so their neighbours' counts and shares take in part of that weight.", "The d shell of Y is wide enough to take in part of the neighbours' states, so its weight in the filled states can be too high.", "The remaining notes are on the crystal's structure and ground state.", "In our tests on compounds of Rh, Ir, Pd, Pt or Au with oxygen or a halogen, the gap in r²SCAN was typically 30 to 50% narrower than HSE06's, which may itself be too wide."], "values": {"filled_shells": {"Y 4d": {"electrons_per_atom": 1.2, "centre_eV": -2.45, "lower_mark_eV": -4.0, "upper_mark_eV": -1.3}, "Pd 4d": {"electrons_per_atom": 8.0, "centre_eV": -3.21, "lower_mark_eV": -4.5, "upper_mark_eV": -0.2}, "O 2p": {"electrons_per_atom": 5.0, "centre_eV": -1.88, "lower_mark_eV": -3.8, "upper_mark_eV": -0.6}}, "shares_within_0.3_eV_of_the_valence_band_top_percent": {"O 2p": 63, "Pd 4d": 32, "Y 4d": 2, "the rest": 4}, "shares_within_0.3_eV_of_the_conduction_band_bottom_percent": {"O 2p": 43, "Pd 4d": 40, "Y 4d": 7, "the rest": 10}, "shares_of_the_highest_filled_state_percent": {"O 2p": 66, "Pd 4d": 30, "Y 4d": 1, "the rest": 3}, "shares_of_the_lowest_empty_state_percent": {"Pd 4d": 41, "O 2p": 39, "Y 4d": 8, "the rest": 12}}, "structure": {"cell": {"a": 6.651, "c": 16.343}, "sites": [["Na", "9d", 0.5, 0, 0.5], ["Y", "9e", 0.5, 0, 0], ["Pd", "3a", 0, 0, 0], ["O", "6c", 0, 0, 0.2631], ["O", "18h", 0.152, 0.848, 0.0676]], "relaxed_in": "r²SCAN", "starting_structure": "a calculated one from the Alexandria database"}, "ground_state": {"method": "r²SCAN", "program": "our DFT code", "energy_above_hull_meV_per_atom": 68, "magnetic_order": "none"}, "run_times": {"this_property": ["Our DFT code, r²SCAN single point with density of states (15 atoms, 5×5×5 k-mesh, 10×10×10 k-mesh for the density of states): 14 s on 16 vCPUs (Intel Xeon)."]}}